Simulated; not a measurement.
{"formula": "TiSe2", "space_group": "P-3m1", "property": "the optical frequencies, with the atoms that move in each", "method": {"name": "lattice dynamics at Γ, starting from the crystal as relaxed in r²SCAN+D4", "program": "our DFT code", "run_in": "r²SCAN+D4", "as_run": ["Our DFT code calculated the vibrations at Γ from displacements in r²SCAN+D4, for the relaxed crystal."], "in_general": "The harmonic frequencies at the zone centre of the primitive cell are calculated in the ground state's own method and magnetic order, for a metal or an insulator. They leave out the longitudinal shift, anharmonicity and the rest of the zone, so they can't show that a crystal is stable. Against 15 or more crystals' measurements, r²SCAN's and HSE06's highest frequency was typically 2 or 3% off, more if soft. Our DFT code gives the force constants, or VASP the forces on displaced atoms, from which our own scripts take them. The scripts impose the crystal's symmetry and the acoustic sum rule, and find the modes."}, "notes": ["Our DFT code calculated the vibrations at Γ from displacements in r²SCAN+D4, for the relaxed crystal."], "structure": {"cell": {"a": 3.548, "c": 6.144}, "sites": [["Ti", "1a", 0, 0, 0], ["Se", "2d", "1/3", "2/3", 0.2472]], "relaxed_in": "r²SCAN+D4", "starting_structure": "a measured one from the Crystallography Open Database"}, "values": {"lowest_optical_vibration_at_Γ_in_cm⁻¹": 127, "highest_vibration_at_Γ_without_the_longitudinal_shift_in_cm⁻¹": 301}, "notes_on_the_results": {"notes": ["Optical vibrations at Γ in cm⁻¹, each with the element that has the largest share of its kinetic energy: 127 (×2, 77% Ti), 144 (×2, 100% Se), 202 (100% Se), 301 (77% Ti).", "Each element's frequency in cm⁻¹, if one of its atoms moved in every primitive cell, all in step, with the other atoms held, as a root mean square over sites and directions: Ti 177 and Se 136. That leaves out the forces between an atom and its own copies, the nearest 3.5 Å away, so an atom that moved alone could be far faster. The root mean square of all the frequencies at Γ, with the three acoustic ones as zero, is 151 cm⁻¹."]}, "run_times": {"this_calculation": ["Our DFT code, r²SCAN+D4 finite-difference Γ-point phonons with their ground state (3 atoms, 3,600 k-points): 55 s on 16 vCPUs (Intel Xeon)."]}}